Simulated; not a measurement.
{"formula": "BaCaAsI", "space_group": "R3m", "property": "effective masses", "method": {"name": "r²SCAN+rVV10 without spin–orbit coupling or phonons, as the bare bands' conductivity masses, averaged over each edge's carriers at 300 K", "program": "The DFT code and BoltzTraP2 26.3.1", "known_error": "In our tests against HSE06 with spin–orbit coupling, r²SCAN's mean masses were 8% off for the electrons of 12 semiconductors and 13% off for the holes of nine, which were mostly too light."}, "notes": ["A carrier's mass is the harmonic mean over directions.", "The distance to the next band is the least at one k-point, among the states within 0.1 eV of the edge.", "Spin–orbit coupling on its heavy atoms can change the masses markedly.", "Spin–orbit coupling splits a degenerate valence top, and can make the holes' density-of-states mass lighter.", "Coordinates of k are in the reciprocal axes of the conventional cell.", "The remaining notes are on the crystal's structure and ground state.", "The gap in r²SCAN+rVV10 is typically 20 to 30% too narrow, by our tests."], "values": {"electron_mass_mₑ": 0.46, "electron_masses_by_direction_mₑ": {"in the ab plane": 0.46, "along c": 0.47}, "electron_density_of_states_mass_mₑ": 1.1, "effective_density_of_conduction_states_at_300_K_per_cm3": 3e+19, "conduction_bottom_at": "zone-boundary point k = (0, 0.5, 1)", "distance_to_the_next_conduction_band_eV": 1.77, "hole_mass_mₑ": 3.0, "hole_masses_by_direction_mₑ": {"in the ab plane": 2.7, "along c": 3.6}, "hole_density_of_states_mass_mₑ": 4.6, "effective_density_of_valence_states_at_300_K_per_cm3": 2.5e+20, "valence_top_at": "Γ", "distance_to_the_next_valence_band_eV": 0.0}, "structure": {"cell": {"a": 4.575, "c": 23.561}, "sites": [["Ba", "3a", 0, 0, 0], ["Ca", "3a", 0, 0, 0.4667], ["As", "3a", 0, 0, 0.7425], ["I", "3a", 0, 0, 0.2261]], "relaxed_in": "r²SCAN+rVV10", "starting_structure": "a calculated one from the Open Quantum Materials Database"}, "ground_state": {"method": "r²SCAN+rVV10", "program": "dft", "energy_above_hull_meV_per_atom": 25, "magnetic_order": "none"}, "notes_on_the_results": {"notes": ["Two bands meet at the valence top, to within 5 meV."]}, "run_times": {"this_property": ["r²SCAN+rVV10 single point with band energies, 3 runs (4 atoms, 64 k-points): from 11 s (bands at 48 k-points) to 39 s (bands at 252 k-points) on 4 vCPUs (Intel Xeon), summing to 83 s.", "r²SCAN+rVV10 single point with band energies, 3 runs (4 atoms, 64 k-points): from 15 s (bands at 320 k-points) to 25 s (bands at 286 k-points) on 16 vCPUs, summing to 57 s.", "BoltzTraP2, band interpolation and Boltzmann transport (4 atoms, 4 bands, 695 irreducible k-points): 31 s on 4 vCPUs (Intel Xeon).", "Together these used 23 vCPU-minutes."]}}